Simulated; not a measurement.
{"property": "binding of a point defect to a dislocation", "host": "GaP", "host_structure": "zinc-blende", "dislocation": "30° Shockley partial", "burgers_vector": "1/6⟨112⟩, 2.23 Å long", "line": "⟨110⟩", "glide_plane": "{111}", "core": "P core", "form": "glide set, with its core atoms paired along the line", "defect": "Si in place of P", "series": ["Substitutes for P, and its vacancy, at the 30° Shockley partial (P core) in GaP, by defect", "Si in place of P at the dislocations of GaP, by dislocation"], "definition": "The defect's energy in the perfect crystal less that at its best place found at the core, each over the same cell without it, so that a positive value means attraction. The defect is defined by the atoms added and removed, and may take any shape. The main value has the Fermi level at the middle of each method's own gap, and on each side the charge that HSE06 makes stable there, among those found. The cores' own bands keep their filling.", "cell": "A periodic cell of 576 atoms, 15.4 Å long along the line, has two straight dislocations of opposite sign, joined by a ribbon of intrinsic stacking fault. Each lies 19 Å from the nearest other, and the cell was strained to cancel its mean stress, except along the line. The two cores are chemically unlike, and can carry opposite charges, which shifts each one's electrostatic potential. One dislocation takes the defect.", "method": "Plane-wave PAW DFT in our DFT code, at 0 K, with no vibrations or spin–orbit coupling. Every run has a cutoff of 330 eV (the middle of its fade, and below the program's default for many elements) and Gaussian smearing of 0.01 eV. r²SCAN relaxed the structures, at its own lattice. The values in HSE06 and a dielectric-dependent r²SCAN hybrid (10.7% exact exchange, which is 1/ε∞ in r²SCAN) are single points on those. Each supercell's energy follows our DFT code's search for lower electronic states, magnetic ones included. The reference is a perfect supercell of 576 atoms with the same length along the line. Forces are under 0.02 eV/Å, at the k-point (¼, ¼, ¼). Charged cells have Kumagai and Oba's correction, with r²SCAN's static permittivity (a mean of 11.4), and the two cells are aligned by the potential at the atoms farthest from the cores. A charge counts only where our own test finds its carriers bound to the defect, and not spread through the cell or along a core. A carrier that only a hybrid's own relaxation would trap is missed.", "search": "At the core the learned potential PET-MAD made 62 relaxations, from unlike sites and from random leaps. At each charge of the main search another learned potential relaxed 42 starts. DFT relaxed 15 structures: the lowest of those and some sites picked for their strain or bonding, and at other charges its own lowest and some with a bond opened. The perfect crystal was searched likewise, with 3 in DFT.", "known_errors": "This kind of calculation missed its small check against measurements. In Si, r²SCAN binds neutral O 44% and neutral B 90% more strongly than measured, and neutral Au 53% more weakly, though measurements average over sites. A weaker check of sites, mostly against images of nitride alloys, passed with 9 of 10: in eight cases in GaN, AlN and diamond (four from one experiment) r²SCAN puts the solute on the observed side of the core, as its size alone would, and in GaN it picks the dislocation that gathers more Al, but not the one that gathers more Mg. Binding energies in other hosts, and the charge levels, are unchecked. In 15 repeats, a cell with 1.8 times the atoms changed r²SCAN's binding by 0.025 eV (3%) on average, and by up to 0.08 eV (20%) for a charged dopant in GaAs. In 5, a longer line changed it by 0.016 eV (1%) on average. In 29 random cases, two searches from different seeds, one twice as wide and neither with exchanges of atoms, gave main values within 0.05 eV in 25. For a vacancy and an interstitial in SiC they differed by 0.6 and 0.7 eV (19 and 66%). In 6 cases the energy at some charge differed by over 0.1 eV, so the other charges and the levels are less sure. On 67 bindings in 14 semiconductors, r²SCAN in VASP differed by 0.024 eV (2%) on average, and at most by 0.18 eV (43%), for Cu in InP. That leaves out five in which VASP ended in another spin state, and those in which it gave no value. In 58 tests of r²SCAN, PBEsol and RPBE on small cells, these settings gave forces within 0.5% of those at 600 eV with the default cores.", "doubts": ["A charged defect's binding here includes the electrostatic potential of a charged line, which depends on the distance to the other core, and in a real crystal on its screening."], "charge": {"at_the_core": -1, "in_the_perfect_crystal": -1}, "binding_energy_eV": {"r²SCAN": 0.83, "HSE06": 0.86, "dielectric-dependent r²SCAN hybrid": 0.86}, "agreement": "All find attraction. They span 0.03 eV, or 4% of their mean size.", "by_charge": {"+1": {"r²SCAN at the core": "changes the other dislocation's bonds, probably by passing carriers to it", "r²SCAN in the perfect crystal": "leaves holes in a band"}, "0": {"r²SCAN at the core": "changes the other dislocation's bonds, probably by passing carriers to it", "r²SCAN in the perfect crystal": "4 Ga at 2.35–2.38 Å, 1.0 μB"}, "−1": {"r²SCAN at the core": "3 Ga + 1 P at 2.32–2.40 Å, 0.0 μB", "r²SCAN in the perfect crystal": "4 Ga at 2.35 Å, 0.0 μB", "binding_eV": {"r²SCAN": 0.83, "HSE06": 0.86}}, "−2": {"r²SCAN at the core": "3 Ga + 1 P at 2.32–2.41 Å, 1.0 μB, but not stable while the clean core is neutral, so the core itself may hold these carriers", "r²SCAN in the perfect crystal": "not calculated"}, "−3": {"r²SCAN at the core": "3 Ga + 1 P at 2.33–2.40 Å, 0.0 μB, but not stable while the clean core is neutral, so the core itself may hold these carriers", "r²SCAN in the perfect crystal": "not calculated"}}, "charge_levels": {"about": "Transitions between the charges that count, in eV above the perfect crystal's valence edge, so with no shallow, hydrogen-like ones. HSE06 has only the charges that r²SCAN makes stable in or near its gap, at the core or in the crystal. The core's are given only within the window in which the clean core stays neutral, as judged by the clean array's bands and by opening a bond to trap two carriers.", "r²SCAN": {"crystal's_gap": 1.85, "in_the_perfect_crystal": {"0/−1": 0.08}, "window": [0.29, 1.0], "at_the_core": "none found", "binding_eV_with_the_Fermi_level_at_the_window's_ends": [0.83, 0.83]}, "HSE06": {"crystal's_gap": 2.23, "in_the_perfect_crystal": {"0/−1": 0.14}, "window": [0.36, 1.34], "at_the_core": "none found", "binding_eV_with_the_Fermi_level_at_the_window's_ends": [0.86, 0.86]}}, "by_place": {"about": "r²SCAN's binding at each unlike place that it relaxed, with the charge −1 there and in the perfect crystal.", "columns": ["x from the core's middle (Å)", "y", "the clean site's volume (% over the crystal's)", "nearest atoms", "binding (eV)"], "rows": [[-0.2, -0.8, 1.3, "3 Ga + 1 P at 2.32–2.40 Å", 0.83], [-0.2, -0.8, 0.5, "3 Ga + 1 P at 2.32–2.40 Å", 0.82], [2.8, -0.6, 2.5, "4 Ga at 2.35–2.38 Å", 0.4], [-1.9, 2.5, 6.4, "4 Ga at 2.37–2.39 Å", 0.37], [9.4, 8.8, 0.0, "4 Ga at 2.35 Å", 0.02, "between the dislocations"], [1.0, -3.9, -5.2, "4 Ga at 2.30–2.34 Å", -0.07]]}, "structures_in_r²SCAN": {"about": "Of the main states. Atoms are given in Å from the guest, with z along the line, and at the core y normal to {111}. The crystal's nearest neighbours are 2.36 Å apart. A Löwdin charge depends on its basis, and suits only a comparison of the two places.", "clean_core": {"period_ang": 7.71, "in_7.71_ang_of_line": {"rings_of_3_4_5_or_7_atoms": {"5": 3}, "atoms_without_their_four_usual_neighbours": {"P bonded to 3 Ga and 1 P": 2}}, "shortest_and_longest_bonds_ang": {"Ga–P": [2.31, 2.46], "P–P": [2.26, 2.26]}, "least_and_greatest_bond_angle_deg": [90, 126]}, "at_the_core": {"ang_from_the_core's_middle": 0.8, "side": "the extra half-plane's (compressed)", "clean_site's_Voronoi_volume_percent_over_the_crystal's": 1.3, "clean_site's_neighbours": {"Ga": 3, "P": 1}, "electron's_potential_energy_at_the_clean_site_over_the_far_atoms'_eV": -0.72, "nearest_atoms": "3 Ga + 1 P at 2.32–2.40 Å", "ang_off_its_site": 0.04, "host_atoms_that_moved_over_0.3_bonds": 0, "Lowdin_charge_e": 0.05, "moment_added_to_the_cell_muB": 0.0, "charge_correction_eV": 0.06, "atoms": ["Si 0.00 0.00 0.00", "Ga 2.09 0.96 0.36", "P -0.04 -0.01 -2.34", "Ga -0.03 -2.27 0.67", "Ga -1.94 0.98 1.01", "P -3.30 0.19 -0.81", "Ga -2.11 0.98 -2.68", "P 1.13 -3.17 -1.19", "P 3.27 0.16 -1.51", "P 1.80 3.30 -0.02", "Ga -0.04 -2.28 -2.99", "P 3.06 0.18 2.39", "P -2.23 -3.05 0.92", "Ga 1.95 0.94 -3.32", "P -1.73 3.32 1.51", "Ga -3.33 -2.19 -0.95", "P 1.01 -2.95 2.67", "Ga 3.26 -2.21 -1.37"]}, "in_the_perfect_crystal": {"nearest_atoms": "4 Ga at 2.35 Å", "ang_off_its_site": 0.0, "host_atoms_that_moved_over_0.3_bonds": 0, "Lowdin_charge_e": -0.08, "moment_added_to_the_cell_muB": 0.0, "charge_correction_eV": 0.06, "atoms": ["Si 0.00 0.00 0.00", "Ga -1.11 0.78 -1.91", "Ga -1.11 0.78 1.91", "Ga 0.00 -2.35 0.00", "Ga 2.21 0.78 0.00", "P -0.01 0.01 3.87", "P -0.01 0.01 -3.87", "P -2.23 -3.17 0.00", "P -3.35 0.01 -1.94", "P 1.11 -3.17 1.93", "P -3.35 0.01 1.94", "P -1.12 3.16 -1.94", "P 1.11 -3.17 -1.93", "P -1.12 3.16 1.94", "P 2.25 3.16 0.00", "P 3.36 0.01 -1.93", "P 3.36 0.01 1.93"]}}, "run_times": ["r²SCAN relaxation of the host alone in the dipole's cell, with a search for lower electronic states, in our DFT code (576 atoms): 46 s on one H200.", "a search of a defect's sites and shapes, with the learned potential PET-MAD, 2 runs (576 atoms): 192 to 202 s each on 16 vCPUs (AMD EPYC).", "r²SCAN relaxation of the defect in the dipole's cell, with a search for lower electronic states, in our DFT code, 15 runs (576 atoms): 42 to 314 s each on one H100.", "relaxations with a learned potential, and not DFT, 8 runs (576 atoms): 4 to 10 s each on one shared H100.", "r²SCAN relaxation of the host after the guest has left, in the dipole's cell, with a search for lower electronic states, in our DFT code (576 atoms): 64 s on one H100.", "HSE06 single point of the defect in the dipole's cell, with a search for lower electronic states, in our DFT code, 2 runs (576 atoms): 88 s each on one H100.", "HSE06 single point of the host alone in the dipole's cell, with a search for lower electronic states, in our DFT code (576 atoms): 86 s on one H100.", "r²SCAN relaxation of carriers that the clean core traps, in the dipole's cell, with a search for lower electronic states, in our DFT code, 2 runs (576 atoms): 45 to 58 s each on one H200.", "HSE06 single point of carriers that the clean core traps, in the dipole's cell, with a search for lower electronic states, in our DFT code (576 atoms): 82 s on one H200.", "dielectric-dependent r²SCAN hybrid single point of the defect in the dipole's cell, with a search for lower electronic states, in our DFT code (576 atoms): 116 s on one H100.", "dielectric-dependent r²SCAN hybrid single point of the host alone in the dipole's cell, with a search for lower electronic states, in our DFT code (576 atoms): 116 s on one H200.", "r²SCAN relaxation of the host alone in the perfect supercell, with a search for lower electronic states, in our DFT code (576 atoms): 35 s on one H200.", "r²SCAN relaxation of the defect in the perfect supercell, with a search for lower electronic states, in our DFT code, 3 runs (576 atoms): 41 to 90 s each on one H100.", "HSE06 single point of the defect in the perfect supercell, with a search for lower electronic states, in our DFT code, 2 runs (576 atoms): 91 to 128 s each on one H100.", "HSE06 single point of the host alone in the perfect supercell, with a search for lower electronic states, in our DFT code (576 atoms): 79 s on one H200.", "dielectric-dependent r²SCAN hybrid single point of the defect in the perfect supercell, with a search for lower electronic states, in our DFT code (576 atoms): 121 s on one H100.", "dielectric-dependent r²SCAN hybrid single point of the host alone in the perfect supercell, with a search for lower electronic states, in our DFT code (576 atoms): 112 s on one H200."]}